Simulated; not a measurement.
{"formula": "V3Co20B6", "space_group": "Fm-3m", "property": "phonon spectrum", "method": {"name": "harmonic phonons by finite displacements in r²SCAN", "program": "The DFT code for the forces and phonopy 4.13 for the interpolation, with our own scripts for the force constants and sums", "known_error": "In our tests on crystals that r²SCAN makes magnetic metals, the highest optical frequency at Γ, without any longitudinal shift, was typically 4% from the measured one and at worst 19% (12 crystals), but it gave a stable ferromagnet (hcp Co) a large imaginary mode in two programs."}, "notes": ["The force constants are from frozen waves at 3 distinct wavevectors, on a superlattice that is at least 14 Å across.", "The electrons are smeared by 0.15 eV, which weakens any anomaly that comes from the Fermi surface.", "The sums over the modes are given whether or not the crystal survives to each temperature, and leave out anharmonicity, thermal expansion, the electrons' part and the spins' part.", "The forces are those of its calculated ferrimagnetic order at 0 K.", "The k-points can move a metal's low modes far: in our tests a denser mesh raised one by half in one metal, and made a large imaginary one real in another.", "The spectrum is that of this magnetic state, and weak moments that the real metal lacks could hide an instability.", "An instability that the Fermi surface causes between the calculated wavevectors could be missed, as could a weak one to a uniform strain.", "The Debye temperature is that of a Debye spectrum with the same mean frequency, and can lie far from the usual one, which rests on the sound waves.", "The dispersion's lines are in the reciprocal axes of the conventional cell, and run from Γ up to the wave that doubles the primitive cell. A point with * is interpolated, which is least sure for the lowest branches, and can make a real mode imaginary.", "The remaining notes are on the crystal's structure and ground state.", "r²SCAN puts the magnetic metals Cr, Fe and Co too low in energy beside many of their compounds, so one that has been made can seem unstable, most of all where that element is among its competing phases.", "r²SCAN can give a metal moments that are too large, or that the real one lacks, and can choose the wrong order."], "structure": {"cell": {"a": 10.376}, "sites": [["V", "4a", 0, 0, 0], ["V", "8c", 0.25, 0.25, 0.25], ["Co", "32f", 0.3804, 0.3804, 0.3804], ["Co", "48h", 0, 0.1717, 0.1717], ["B", "24e", 0.2723, 0, 0]], "relaxed_in": "r²SCAN", "starting_structure": "a calculated one from the Materials Project"}, "values": {"has_imaginary_modes": false, "highest_frequency_cm-1": 594, "optical_frequencies_at_gamma_cm-1": [127, 127, 127, 153, 153, 153, 154, 154, 154, 160, 160, 182, 182, 182, 184, 186, 186, 197, 197, 197, 202, 202, 202, 216, 216, 216, 216, 216, 216, 225, 225, 225, 226, 226, 226, 239, 239, 239, 243, 253, 254, 254, 255, 255, 255, 258, 274, 274, 274, 277, 277, 277, 277, 277, 284, 284, 284, 300, 300, 300, 301, 301, 301, 311, 317, 317, 471, 471, 471, 473, 486, 486, 570, 570, 570, 581, 581, 581, 586, 586, 586, 592, 592, 592], "frequencies_at_zone_boundary_cm-1": {"L": [89, 89, 95, 95, 135, 137, 137, 138, 154, 162, 164, 164, 164, 164, 169, 170, 170, 177, 178, 179, 179, 192, 192, 196, 196, 204, 216, 216, 216, 222, 223, 225, 226, 226, 227, 227, 230, 236, 236, 236, 237, 244, 244, 245, 245, 246, 250, 253, 253, 261, 261, 265, 265, 266, 274, 274, 284, 286, 288, 288, 288, 295, 295, 299, 301, 311, 311, 313, 313, 464, 475, 475, 481, 486, 486, 575, 576, 576, 576, 576, 576, 585, 588, 588, 590, 594, 594], "X": [108, 108, 115, 115, 125, 129, 134, 135, 135, 147, 147, 161, 166, 166, 167, 171, 178, 178, 179, 183, 189, 196, 197, 200, 200, 205, 206, 214, 214, 226, 226, 226, 227, 227, 228, 229, 229, 232, 233, 235, 235, 237, 243, 244, 244, 244, 247, 247, 250, 263, 263, 263, 268, 268, 268, 269, 280, 286, 286, 287, 287, 288, 294, 300, 300, 302, 305, 307, 332, 461, 477, 477, 484, 486, 487, 572, 574, 574, 577, 579, 579, 583, 587, 591, 591, 592, 592]}, "dispersion_cm-1": {"(ζ, 0, 0)": {"ζ = 0": [0, 0, 0, 127, 127, 127, 153, 153, 153, 153, 153, 153, 160, 160, 182, 182, 182, 184, 186, 186, 197, 197, 197, 202, 202, 202, 216, 216, 216, 216, 216, 216, 225, 225, 225, 226, 226, 226, 239, 239, 239, 243, 253, 254, 254, 255, 255, 255, 258, 274, 274, 274, 277, 277, 277, 277, 277, 284, 284, 284, 300, 300, 300, 301, 301, 301, 311, 317, 317, 471, 471, 471, 473, 487, 487, 570, 570, 570, 581, 581, 581, 586, 586, 586, 592, 592, 592], "ζ = 1/2*": [61, 61, 103, 123, 123, 133, 136, 142, 149, 149, 159, 159, 165, 167, 167, 167, 169, 180, 187, 187, 189, 194, 198, 201, 201, 207, 212, 212, 213, 221, 221, 222, 227, 230, 230, 230, 234, 234, 234, 235, 240, 243, 243, 247, 247, 247, 250, 255, 258, 259, 269, 269, 273, 273, 273, 276, 276, 285, 285, 287, 293, 293, 301, 301, 302, 302, 305, 309, 326, 465, 474, 474, 480, 486, 487, 573, 573, 574, 576, 579, 579, 584, 588, 588, 590, 593, 593], "ζ = 1": [108, 108, 115, 115, 125, 129, 134, 135, 135, 147, 147, 161, 166, 166, 167, 171, 178, 178, 179, 183, 189, 196, 197, 200, 200, 205, 206, 214, 214, 226, 226, 226, 227, 227, 228, 229, 229, 232, 233, 235, 235, 237, 243, 244, 244, 244, 247, 247, 250, 263, 263, 263, 268, 268, 268, 269, 280, 286, 286, 287, 287, 288, 294, 300, 300, 302, 305, 307, 332, 461, 477, 477, 484, 486, 487, 572, 574, 574, 577, 579, 579, 583, 587, 591, 591, 592, 592]}, "(ζ, ζ, 0)": {"ζ = 0": [0, 0, 0, 127, 127, 127, 153, 153, 153, 153, 153, 153, 160, 160, 182, 182, 182, 184, 186, 186, 197, 197, 197, 202, 202, 202, 216, 216, 216, 216, 216, 216, 225, 225, 225, 226, 226, 226, 239, 239, 239, 243, 253, 254, 254, 255, 255, 255, 258, 274, 274, 274, 277, 277, 277, 277, 277, 284, 284, 284, 300, 300, 300, 301, 301, 301, 311, 317, 317, 471, 471, 471, 473, 487, 487, 570, 570, 570, 581, 581, 581, 586, 586, 586, 592, 592, 592], "ζ = 1/2*": [77, 84, 115, 116, 126, 131, 132, 142, 147, 153, 157, 159, 161, 162, 169, 171, 172, 176, 183, 186, 192, 194, 196, 198, 203, 206, 208, 211, 219, 219, 223, 224, 224, 225, 228, 231, 233, 233, 235, 235, 238, 240, 244, 245, 246, 249, 250, 254, 255, 255, 262, 265, 268, 269, 272, 277, 281, 284, 287, 288, 290, 295, 296, 298, 300, 301, 307, 316, 321, 463, 475, 477, 480, 486, 486, 573, 574, 576, 576, 577, 578, 585, 586, 589, 591, 593, 594], "ζ = 1": [108, 108, 115, 115, 125, 129, 134, 135, 135, 147, 147, 161, 166, 166, 167, 171, 178, 178, 179, 183, 189, 196, 197, 200, 200, 205, 206, 214, 214, 226, 226, 226, 227, 227, 228, 229, 229, 232, 233, 235, 235, 237, 243, 244, 244, 244, 247, 247, 250, 263, 263, 263, 268, 268, 268, 269, 280, 286, 286, 287, 287, 288, 294, 300, 300, 302, 305, 307, 332, 461, 477, 477, 484, 486, 487, 572, 574, 574, 577, 579, 579, 583, 587, 591, 591, 592, 592]}, "(ζ, ζ, ζ)": {"ζ = 0": [0, 0, 0, 127, 127, 127, 153, 153, 153, 153, 153, 153, 160, 160, 182, 182, 182, 184, 186, 186, 197, 197, 197, 202, 202, 202, 216, 216, 216, 216, 216, 216, 225, 225, 225, 226, 226, 226, 239, 239, 239, 243, 253, 254, 254, 255, 255, 255, 258, 274, 274, 274, 277, 277, 277, 277, 277, 284, 284, 284, 300, 300, 300, 301, 301, 301, 311, 317, 317, 471, 471, 471, 473, 487, 487, 570, 570, 570, 581, 581, 581, 586, 586, 586, 592, 592, 592], "ζ = 1/4*": [50, 50, 93, 120, 120, 133, 143, 144, 144, 153, 158, 158, 166, 166, 172, 172, 176, 182, 185, 185, 194, 194, 197, 202, 202, 205, 207, 207, 217, 219, 223, 224, 224, 228, 228, 231, 233, 233, 234, 239, 241, 241, 241, 250, 251, 251, 253, 253, 256, 267, 267, 271, 271, 272, 274, 274, 280, 285, 287, 287, 292, 297, 297, 300, 305, 305, 307, 317, 317, 467, 473, 473, 478, 486, 486, 572, 573, 573, 579, 579, 579, 585, 587, 587, 591, 593, 593], "ζ = 1/2": [89, 89, 95, 95, 135, 137, 137, 138, 154, 162, 164, 164, 164, 164, 169, 170, 170, 177, 178, 179, 179, 192, 192, 196, 196, 204, 216, 216, 216, 222, 223, 225, 226, 226, 227, 227, 230, 236, 236, 236, 237, 244, 244, 245, 245, 246, 250, 253, 253, 261, 261, 265, 265, 266, 274, 274, 284, 286, 288, 288, 288, 295, 295, 299, 301, 311, 311, 313, 313, 464, 475, 475, 481, 486, 486, 575, 576, 576, 576, 576, 576, 585, 588, 588, 590, 594, 594]}}, "density_of_states": {"bin_width_cm-1": 40, "percent_of_modes": [0, 1, 4, 9, 14, 20, 18, 13, 1, 0, 0, 4, 3, 0, 14]}, "mean_frequency_cm-1": 288, "mean_frequency_by_element_cm-1": {"V": 198, "Co": 231, "B": 523}, "debye_temperature_of_the_mean_frequency_K": 553, "widest_gap_cm-1": 129, "branch_groups": [{"branches": 69, "range_cm-1": [0, 332], "kinetic_energy_percent": {"Co": 85, "V": 13}}, {"branches": 6, "range_cm-1": [461, 487], "kinetic_energy_percent": {"B": 89, "Co": 11}}, {"branches": 12, "range_cm-1": [570, 594], "kinetic_energy_percent": {"B": 94}}], "zero_point_energy_meV_per_atom": 53.6, "vibrational_free_energy_meV_per_atom": {"50 K": 53, "100 K": 52, "200 K": 42, "298 K": 24, "600 K": -71, "1000 K": -255}, "vibrational_entropy_J_per_K_mol_atoms": {"50 K": 0.7, "100 K": 4.6, "200 K": 14.1, "298 K": 21.8, "600 K": 37.6, "1000 K": 50.0}, "isochoric_heat_capacity_J_per_K_mol_atoms": {"50 K": 2.4, "100 K": 9.5, "200 K": 17.6, "298 K": 20.9, "600 K": 23.8, "1000 K": 24.5}, "isochoric_specific_heat_at_298_K_J_per_g_K": 0.434, "mean_on_site_force_constant_N_per_m": {"V": 128, "Co": 205, "B": 181}, "rms_displacement_along_one_axis_at_298_K_Å": {"V": 0.074, "Co": 0.06, "B": 0.07}, "rms_displacement_along_one_axis_at_0_K_Å": {"V": 0.043, "Co": 0.037, "B": 0.057}}, "ground_state": {"method": "r²SCAN", "program": "dft", "energy_above_hull_meV_per_atom": 66, "magnetic_order": "ferrimagnetic"}, "notes_on_the_results": {"notes": ["The zone's boundary is listed only where a wave doubles the cell. The softest mode there has 73% of its kinetic energy on Co and 26% on V, and moves the atoms mostly across the wavevector. V moves furthest."]}, "run_times": {"this_property": ["r²SCAN single point, 7 runs (29 atoms, 8×8×8 k-mesh, spin-polarised): 33 s to 7.1 min each on 16 vCPUs, summing to 31 min.", "r²SCAN single point, 19 runs (58 atoms, 256 k-points, spin-polarised): 16 to 39 min each on 32 vCPUs (Intel Xeon), summing to 7.3 h.", "phonopy, phonon spectrum and thermal properties from given force constants (29 atoms): 3 s on 4 vCPUs (AMD EPYC).", "phonopy, phonon density of states from given force constants (29 atoms): 2 s on 4 vCPUs (AMD EPYC).", "phonopy, phonon dispersion from given force constants (29 atoms): 2 s on 4 vCPUs (AMD EPYC).", "Together these used 243 vCPU-hours."]}}